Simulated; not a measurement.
{"title": "H• breaking the last Ge–Si back bond of (*Si)GeH₂(OH), from the Ge side, on Si(111), with one H on each top Si atom", "sort": "a radical's attack on the last back bond", "process": "chemical etching, by neutral molecules or atoms in a vacuum, with no ions, light or solvent", "equation": "(*Si)GeH₂(OH) + H(g) → *Si• + GeH₃(OH)(g)", "notation": "A star marks an atom that is bound to the rest of the solid, a dot a dangling bond, and (g) one molecule or atom in the gas.", "surface": "Si(111), with one H on each top Si atom. In place of one H, a further Ge atom with H, H and OH was bound to the surface.", "molecules": ["H, hydrogen atom"], "series": [{"series": "A radical breaks one of a surface atom's bonds (the etchant: H; the surface: Si(111), with one H on each top Si atom; the site: 1; the bond: to *Si (a back bond); the atom's bonds to the solid: 1; the atom that the radical attacks: the reacting one; the added atom: Ge)", "what_changes": "the atom's end groups", "here": "H₂(OH)"}], "method": {"slab": "The slab was cut from the bulk crystal, with 3 bilayers and an H-capped back. The lowest bilayer and its H are held. For this record DFT relaxed all but the 27 held atoms of the slab's 76 (GeSi₅₄H₂₀O), in a periodic cell of 11.53 by 11.53 Å at 120° (1.15 nm²) that is 27.5 Å high. The cell's sides and the held atoms' places were set beforehand, with our DFT code, another plane-wave PAW code.", "dft": "Plane-wave PAW DFT in VASP 6.6.1, with a cutoff of 500 eV, a 2×2 mesh of k-points shifted from Γ by 0.5 and 0.5 of a step, Gaussian smearing of 0.01 eV and a dipole correction. Each gas is one molecule in a box, at the same cutoff. The PAW datasets are VASP's Ge_d, H_GW, O_GW_new and Si, whose projectors are applied in real space on slabs. Structures were converged on r²SCAN+rVV10's own forces, to 0.03 eV/Å unless a doubt says otherwise, by our optimiser, in which a learned potential only chooses the next point. Each energy is then a single point from a fresh start, with its total moment held at a whole number. Where a closed shell on a slab had orbitals that polarise easily, or a narrow gap, a start with opposed moments was tried too, and a triplet if that won, if the gap was narrow or, in r²SCAN+rVV10, if one atom had filled and empty levels close together. A molecule with a small gap was tried at other total moments. Other methods began from r²SCAN+rVV10's moments, and on a slab kept an open shell's total. The lowest state is given, and that search can miss a lower one. The values in HSE06-D3(BJ), rev-vdW-DF2 and RPBE are such single points on r²SCAN+rVV10's structures, and not those methods' own minima or saddles. RPBE has no dispersion term, so can put a state that dispersion binds, as it does a large adsorbed molecule, far too high. Short launches in RPBE start each run, seed its spins, and print the charges of r²SCAN+rVV10's orbitals, which they then hold still. Their energies and forces, of which VASP can warn, aren't used. HSE06's exact exchange is on VASP's coarser grid (PRECFOCK = Fast), which by an estimate puts about 1% of such cases off by 0.02 to 0.05 eV, or over 10% of a small value.", "search": "Paths were searched with the potential PET-MAD (PET-MAD-S 1.6, learned from r²SCAN without spin), with D3(BJ) added. From 1 choice of reacting atoms it relaxed 80 poses with the bonds half made, tried to climb from 16 of them to saddles, and drove the bonds from 10 other starts, and found 10 paths, repeats included. The lowest paths, if any, were then tried in DFT. Each saddle has a negative curvature in DFT, and was followed down on both sides. A lower path, or another reaction altogether, may exist. Any barrier between the gas and the path's start wasn't searched for in DFT. Beside those counts, a second search from 35 new starts, with another learned potential, offered DFT one further path. Paths that begin after some other reaction were refused. The lowest product was also sought by a second search, from new starts. The searches for paths gave DFT none of this step. In a further try DFT led the etchant to the bond along 5 open lines, which PET-MAD had helped to choose. On a line, one of the etchant's atoms was held near points 0.2 Å apart while the rest relaxed roughly, and was then let go. Saddles were sought freely from the humps of any line that ended as asked. Of 5 starts, 4 gave the step's new bonds with no other change, and 1 took the etchant to another atom or bond. The path that is given came from that try.", "clusters": "A value “on a cluster” is the slab's in HSE06-D3(BJ), plus the named method's less HSE06-D3(BJ)'s on H13GeOSi4, which is cut from each structure around the reacting atoms, with H on its 9 cut bonds. A gas is its own cluster. Those runs are PySCF's, all-electron and scalar-relativistic (X2C), with density fitting and no counterpoise correction. The functionals are in x2c-TZVPPall with added diffuse functions, and the VV10 and rVV10 terms are evaluated on densities that were converged without them. CCSD(T) is on restricted Hartree–Fock orbitals in x2c-TZVPPall, with a frozen core, and without the empty natural orbitals that MP2 and HSE06 hardly fill. MP2 adds those orbitals and the step to x2c-QZVPPall with diffuse functions, without extrapolating. Whatever the cluster leaves out, such as most of a molecule's binding by dispersion, stays the hybrid's. As a test of the cut, the change from r²SCAN+rVV10 to HSE06-D3(BJ) in the reaction energy differs by 0.02 eV between cluster and slab, or 2% of that value. In six steps of deposition, ωB97M-V's values on a cluster lay a mean 0.07 eV (6%) from its values on the whole slab in our DFT code, mostly binding more, and 0.19 eV (25%) for one adsorption.", "zero_point_terms": "They are harmonic, from the vibrations of 10 atoms at and around the reacting bonds, with all the others held. DFT's are from central differences of 0.03 Å, which soften the turning of an X–H, so that a free H₂'s or HF's reads up to about 200i cm⁻¹. "}, "known_errors": ["For five abstractions of H from silanes and germane by H or Br atoms in the gas, whose measured activation energies are 0.03 to 0.22 eV, r²SCAN+rVV10 and HSE06-D3(BJ) gave no barrier, and CCSD(T) on r²SCAN+rVV10's paths was 67% too low, so all missed our mark. The highest step of one atom's removal didn't predict the measured activation energies of eight whole etches of Si and SiO₂, and missed our mark. Three of those, all by halogens or their atoms, had a stage for which no path to a stable product was found, and the other five were off by 0.8 eV on average (about 80%). These checks, and any counts of repeated searches, are from calculations in our DFT code, another code. The quickest 26 of 28 steps that were searched afresh in both codes had the same sort of outcome, though in one a search found only a part of the path. Their r²SCAN+rVV10 barriers and other energies differed by a mean 0.018 eV (under 2%), and by at most 0.05 eV but for two reaction energies (0.13 and 0.28 eV), whose searches probably found different products. The other 2 weren't compared.", "In a random 44 steps with a whole barrier, a harder search from another seed moved that by a mean 0.04 eV (3%), and lowered no highest saddle by over 0.05 eV, but in two it found only a barrier 0.3 or 0.5 eV (5 or 48%) higher. Of eight with a partial or stray path, it lowered one by 1.05 eV (75% of those barriers' mean). Of 11 with no barrier, it gave a saddle in one. ", "Energies are electronic ones, extrapolated to no smearing, with no zero-point, thermal or entropy terms and no spin–orbit coupling. They hold for this slab and coverage, and the slab's size wasn't varied for this case.", "A radical's barrier depends on the side from which it comes, and even a harder search can miss the best side. "], "doubts": ["Semilocal DFT spreads an unpaired electron too widely, which usually lowers a radical's barriers, and can remove them."], "reacting_bonds": {"mechanism_searched": "The radical binds to the reacting Ge atom, and the bond parts. An attack on the bond's other atom is another step.", "site_and_mechanism": "directly", "bonds_to_form": ["Ge72–H77"], "bonds_to_break": ["Ge72–Si46"]}, "outcome": "One saddle was found on the path. The step's largest rise is from the path's end to the products apart. A free etchant may well be drawn to another atom first.", "values": [{"quantity": "barrier", "definition": "The energy of the saddle less that of the adsorbed complex. The path itself starts 0.04 eV above the latter, and no barrier between those two was calculated.", "eV": {"r²SCAN+rVV10": 0.06, "CCSD(T) on a cluster": 0.27, "HSE06-D3(BJ)": 0.16, "rev-vdW-DF2": -0.01, "RPBE": 0.01, "ωB97M-V on a cluster": 0.24}, "agreement": "The slab's 3 methods with dispersion lie on both sides of zero, and span 0.17 eV.", "zero_point_term_to_add_eV": {"r²SCAN+rVV10": 0.01}}, {"quantity": "saddle's energy from the gas", "definition": "The energy of the saddle less that of the reactants apart. It's negative where the saddle lies below the gas's level.", "eV": {"r²SCAN+rVV10": -0.04, "CCSD(T) on a cluster": 0.27, "HSE06-D3(BJ)": 0.14, "rev-vdW-DF2": -0.09, "RPBE": 0.13, "ωB97M-V on a cluster": 0.26}, "agreement": "The slab's 3 methods with dispersion disagree on the sign, and span 0.23 eV. RPBE, without dispersion, has the opposite sign to r²SCAN+rVV10. CCSD(T) on a cluster has the opposite sign to r²SCAN+rVV10. ωB97M-V on a cluster has the opposite sign to r²SCAN+rVV10.", "zero_point_term_to_add_eV": {"r²SCAN+rVV10": 0.04}}, {"quantity": "reverse barrier", "definition": "The energy of the saddle less that of the path's end.", "eV": {"r²SCAN+rVV10": 1.02, "CCSD(T) on a cluster": 1.31, "HSE06-D3(BJ)": 1.12, "rev-vdW-DF2": 1.05, "RPBE": 1.18, "ωB97M-V on a cluster": 1.3}, "agreement": "The slab's 3 methods with dispersion span 0.10 eV, or 10% of r²SCAN+rVV10's value.", "zero_point_term_to_add_eV": {"r²SCAN+rVV10": -0.13}}, {"quantity": "largest rise", "definition": "Each method's own largest rise from one state to a later one, between the reactants and the products, among the states that it calculated. In r²SCAN+rVV10 it's from the path's end to the products apart.", "eV": {"r²SCAN+rVV10": 0.26, "CCSD(T) on a cluster": 0.28, "HSE06-D3(BJ)": 0.34, "rev-vdW-DF2": 0.28, "RPBE": 0.13, "ωB97M-V on a cluster": 0.31}, "agreement": "The slab's 3 methods with dispersion span 0.08 eV, or 31% of r²SCAN+rVV10's value.", "zero_point_term_to_add_eV": {"r²SCAN+rVV10": 0.0}}, {"quantity": "adsorption energy", "definition": "The energy of the adsorbed complex less that of the reactants apart. It's negative where the gas binds, before it reacts. Only places near the reacting sites were searched.", "eV": {"r²SCAN+rVV10": -0.1, "CCSD(T) on a cluster": -0.01, "HSE06-D3(BJ)": -0.02, "rev-vdW-DF2": -0.08, "RPBE": 0.12, "ωB97M-V on a cluster": 0.02}, "agreement": "The slab's 3 methods with dispersion agree on the sign, and span 0.08 eV. RPBE, without dispersion, has the opposite sign to r²SCAN+rVV10.", "zero_point_term_to_add_eV": {"r²SCAN+rVV10": 0.03}}, {"quantity": "reaction energy", "definition": "The energy of the products apart less that of the reactants apart. It's negative where the step releases energy. The surface after was relaxed from this path's end, and may not be in its lowest form.", "eV": {"r²SCAN+rVV10": -0.79, "CCSD(T) on a cluster": -0.76, "HSE06-D3(BJ)": -0.64, "rev-vdW-DF2": -0.86, "RPBE": -1.2, "ωB97M-V on a cluster": -0.73}, "agreement": "The slab's 3 methods with dispersion agree on the sign, and span 0.22 eV, or 28% of r²SCAN+rVV10's value. RPBE, without dispersion, has the same sign as r²SCAN+rVV10.", "zero_point_term_to_add_eV": {"r²SCAN+rVV10": 0.17}}, {"quantity": "reaction energy before anything leaves", "definition": "The energy of the path's end less that of the reactants apart.", "eV": {"r²SCAN+rVV10": -1.06, "CCSD(T) on a cluster": -1.04, "HSE06-D3(BJ)": -0.98, "rev-vdW-DF2": -1.13, "RPBE": -1.05, "ωB97M-V on a cluster": -1.04}, "agreement": "The slab's 3 methods with dispersion agree on the sign, and span 0.15 eV, or 14% of r²SCAN+rVV10's value. RPBE, without dispersion, has the same sign as r²SCAN+rVV10.", "zero_point_term_to_add_eV": {"r²SCAN+rVV10": 0.17}}, {"quantity": "desorption energy of what leaves", "definition": "The energy of the products apart less that of the path's end. It includes the surface's relaxation afterwards, and no barrier to it was searched for.", "eV": {"r²SCAN+rVV10": 0.26, "CCSD(T) on a cluster": 0.28, "HSE06-D3(BJ)": 0.34, "rev-vdW-DF2": 0.28, "RPBE": -0.15, "ωB97M-V on a cluster": 0.31}, "agreement": "The slab's 3 methods with dispersion agree on the sign, and span 0.08 eV, or 31% of r²SCAN+rVV10's value. RPBE, without dispersion, has the opposite sign to r²SCAN+rVV10.", "zero_point_term_to_add_eV": {"r²SCAN+rVV10": 0.0}}], "rate_constants": {"about": "log₁₀ of rates in s⁻¹ over one saddle at one site, by harmonic transition-state theory. Each takes its method's energies, and r²SCAN+rVV10's quantum vibrations of the atoms that the zero-point terms cover, with those under 50 cm⁻¹ raised to that. The spread is that of the methods with dispersion. It isn't the whole error, since tunnelling, other paths, anharmonic motion and the other atoms' entropy are left out. None is given where a barrier is too low for the theory, or from a molecule that the method binds by under 3kT. They haven't been checked against measurements, and aren't rates of growth or etching.", "tables": [{"of": "From the gas over the saddle. It's for a free site and an ideal gas at 1 Torr, and holds while adsorbed molecules mostly desorb again. None is given where they would mostly fill the site.", "rates": [{"celsius": 25, "log10_per_second": {"r²SCAN+rVV10": 5.6, "CCSD(T) on a cluster": 0.4, "HSE06-D3(BJ)": 2.6, "rev-vdW-DF2": null, "RPBE": 2.7, "ωB97M-V on a cluster": 0.5}}, {"celsius": 250, "log10_per_second": {"r²SCAN+rVV10": 5.5, "CCSD(T) on a cluster": 2.5, "HSE06-D3(BJ)": 3.8, "rev-vdW-DF2": null, "RPBE": 3.8, "ωB97M-V on a cluster": 2.6}}, {"celsius": 600, "log10_per_second": {"r²SCAN+rVV10": 5.4, "CCSD(T) on a cluster": 3.7, "HSE06-D3(BJ)": 4.4, "rev-vdW-DF2": null, "RPBE": 4.5, "ωB97M-V on a cluster": 3.7}}]}, {"of": "Backwards from the path's end over the saddle. The molecule can desorb instead, so this doesn't rank gases by how readily they react.", "rates": [{"celsius": 25, "log10_per_second": {"r²SCAN+rVV10": -3.4, "CCSD(T) on a cluster": -8.3, "HSE06-D3(BJ)": -5.1, "rev-vdW-DF2": -3.8, "RPBE": null, "ωB97M-V on a cluster": -8.2}, "spread_in_decades": 4.9}, {"celsius": 250, "log10_per_second": {"r²SCAN+rVV10": 3.1, "CCSD(T) on a cluster": 0.3, "HSE06-D3(BJ)": 2.1, "rev-vdW-DF2": 2.8, "RPBE": null, "ωB97M-V on a cluster": 0.4}, "spread_in_decades": 2.8}, {"celsius": 600, "log10_per_second": {"r²SCAN+rVV10": 6.6, "CCSD(T) on a cluster": 5.0, "HSE06-D3(BJ)": 6.1, "rev-vdW-DF2": 6.5, "RPBE": null, "ωB97M-V on a cluster": 5.0}, "spread_in_decades": 1.6}]}]}, "notes": ["A separate search over sites and conformers found no product of this equation alone that lies more than 0.05 eV below this path's.", "In the potential, 10 of the 10 paths that were found reached the product with no saddle."], "states": {"about": "All of these are r²SCAN+rVV10's, unless a key names another method. An atom's number is its place in the cell, and a bonded neighbour is any atom within about 1.3 times the sum of the covalent radii, which at a saddle can be a mere contact. Energies count from the surface before the step, with any arriving gas far away. An imaginary wavenumber is from DFT's curvature along a direction that the optimiser's model gave, so its size is roughly a lower limit. Stiff vibrations are the harmonic ones above 1300 cm⁻¹, of the atoms around the reacting bonds alone. An atom's moment is that within its Voronoi cell. A slab's gap and edges are those of the whole thin slab at its k-points, surface states and underside included, so they aren't the material's own. Those points omit Γ, so they can overstate even the slab's gap, and serve only to compare states. Where a molecule has no bound empty level, its LUMO is a state of its box. The dipole is the whole cell's, and is positive where its positive end is on top. Bader's charges are left out where their basins were doubtful, and on a slab with covalent bonds between like atoms, where their signs can mislead. Hirshfeld's are on another scale, and are usually several times smaller. ", "in_order": [{"state": "the surface before the step", "is": "a minimum", "lengths_Å": {"Ge72–Si46": 2.4}, "stiff_vibrations_per_cm": [2079, 2136, 3771], "bonded_neighbours_Å": {"Si46": "Si37 2.34, Si45 2.35, Si43 2.35, Ge72 2.40", "Ge72": "H73 1.53, H74 1.54, O75 1.79, Si46 2.40"}, "hirshfeld_charges_e": {"Si46": 0.0, "Ge72": 0.29}, "gap_eV": {"r²SCAN+rVV10": 1.43, "HSE06-D3(BJ)": 1.85}, "band_edges_from_the_vacuum_eV": {"r²SCAN+rVV10": {"highest_filled": -5.33, "lowest_empty": -3.9}, "HSE06-D3(BJ)": {"highest_filled": -5.58, "lowest_empty": -3.73}}, "dipole_e_Å": -0.17}, {"state": "the arriving gas", "is": "an atom of H", "bonded_neighbours_Å": {"H77": "none"}, "hirshfeld_charges_e": {"H77": 0.0}, "moments_muB": {"molecule": 1.0, "H77": 1.0}}, {"state": "the adsorbed complex", "is": "a minimum off the path, the lowest that was found with the gas whole, which may lie at another site", "energy_eV": -0.1, "lengths_Å": {"H77–H69": 2.15, "H77–H71": 2.26}, "stiff_vibrations_per_cm": [2080, 2136, 3769], "bonded_neighbours_Å": {"H69": "Si52 1.49", "H71": "Si54 1.50", "H77": "none"}, "hirshfeld_charges_e": {"H69": -0.07, "H71": -0.07, "H77": 0.03}, "moments_muB": {"cell": 1.0, "H77": 0.88}, "gap_eV": {"r²SCAN+rVV10": 1.42, "HSE06-D3(BJ)": 1.85}, "dipole_e_Å": -0.18}, {"state": "the path's start", "is": "a minimum", "energy_eV": -0.06, "lengths_Å": {"Ge72–H77": 2.58, "Ge72–Si46": 2.38}}, {"state": "the saddle", "is": "a saddle", "energy_eV": -0.04, "lengths_Å": {"Ge72–H77": 1.99, "Ge72–Si46": 2.42}, "angles_deg": {"Si46–Ge72–H77": 177}, "imaginary_wavenumber_per_cm": 365, "stiff_vibrations_per_cm": [2027, 2061, 3792], "bonded_neighbours_Å": {"Si46": "Si37 2.34, Si45 2.34, Si43 2.35, Ge72 2.42", "Ge72": "H73 1.54, H74 1.54, O75 1.80, Si46 2.42", "H77": "none"}, "hirshfeld_charges_e": {"Si46": 0.01, "Ge72": 0.26, "H77": -0.02}, "moments_muB": {"cell": 1.0, "H77": 0.66, "Si46": 0.12}, "gap_eV": {"r²SCAN+rVV10": 1.06, "HSE06-D3(BJ)": 1.42}, "dipole_e_Å": 0.11}, {"state": "the path's end", "is": "a minimum", "energy_eV": -1.06, "lengths_Å": {"Ge72–H77": 1.53, "Ge72–Si46": 3.56}, "stiff_vibrations_per_cm": [2118, 2151, 2153, 3793], "bonded_neighbours_Å": {"Si46": "Si37 2.32, Si45 2.32, Si43 2.32", "Ge72": "H73 1.52, H74 1.53, H77 1.53, O75 1.80", "H77": "Ge72 1.53"}, "hirshfeld_charges_e": {"Si46": 0.04, "Ge72": 0.35, "H77": -0.07}, "moments_muB": {"cell": 1.0, "Si46": 0.6}, "gap_eV": {"r²SCAN+rVV10": 1.14, "HSE06-D3(BJ)": 1.5}, "dipole_e_Å": 0.29}, {"state": "the surface after the step", "is": "a minimum", "bonded_neighbours_Å": {"Si46": "Si45 2.33, Si43 2.33, Si37 2.33"}, "hirshfeld_charges_e": {"Si46": 0.02}, "moments_muB": {"cell": 1.0, "Si46": 0.67}, "gap_eV": {"r²SCAN+rVV10": 1.11, "HSE06-D3(BJ)": 1.5}, "band_edges_from_the_vacuum_eV": {"r²SCAN+rVV10": {"highest_filled": -5.06, "lowest_empty": -3.95}, "HSE06-D3(BJ)": {"highest_filled": -5.3, "lowest_empty": -3.79}}, "dipole_e_Å": 0.0}, {"state": "the leaving gas", "is": "a molecule of GeH₄O", "lengths_Å": {"Ge72–H77": 1.53}, "stiff_vibrations_per_cm": [2126, 2130, 2188, 3817], "bonded_neighbours_Å": {"Ge72": "H73 1.52, H77 1.53, H74 1.53, O75 1.79", "H77": "Ge72 1.53"}, "hirshfeld_charges_e": {"Ge72": 0.37, "H77": -0.07}, "homo_lumo_gap_eV": {"r²SCAN+rVV10": 6.51, "HSE06-D3(BJ)": 7.23}}]}, "structures": {"about": "Positions in Å of the reacting groups and the atoms that hold them, with the vacuum along +z. The minima and saddles are r²SCAN+rVV10's. The slab is periodic in its plane, so two bonded atoms may be printed a cell apart.", "the path's start": "Si37 5.78 5.55 13.75; Si43 1.92 5.55 13.77; Si45 3.84 2.21 13.77; Si46 3.85 4.44 14.50; Ge72 3.90 4.44 16.88; H73 5.09 3.66 17.47; H74 3.87 5.86 17.48; O75 2.38 3.58 17.31; H76 2.24 3.58 18.27; H77 3.84 4.93 19.41", "the saddle": "Si37 5.77 5.55 13.75; Si43 1.92 5.55 13.77; Si45 3.84 2.21 13.78; Si46 3.85 4.44 14.50; Ge72 3.92 4.52 16.92; H73 5.20 3.80 17.35; H74 3.84 6.02 17.28; O75 2.40 3.60 17.26; H76 2.24 3.55 18.21; H77 4.02 4.69 18.90", "the path's end": "Si37 5.77 5.55 13.75; Si43 1.91 5.55 13.78; Si45 3.84 2.21 13.78; Si46 3.85 4.44 14.43; Ge72 3.90 4.40 18.00; H73 5.12 3.59 17.55; H74 4.04 5.88 17.62; O75 2.47 3.75 17.14; H76 1.81 3.41 17.75; H77 3.65 4.24 19.50"}, "run_times": ["relaxations with the learned potential PET-MAD and D3(BJ) (76 atoms): 68 s on 8 vCPUs (AMD EPYC).", "search for the step's paths with the learned potential PET-MAD and D3(BJ), 2 runs (77 atoms): 425 to 1,404 s each on 16 vCPUs (AMD EPYC).", "starts for a second search with the learned potential PET-MAD and D3(BJ), 2 runs (77 atoms): 160 to 273 s each on 8 vCPUs (AMD EPYC).", "searches for saddles and their ends with a learned potential, and not DFT, 2 runs (77 atoms): 10 to 40 s each on one shared H100.", "single points on a second search's paths with the learned potential PET-MAD and D3(BJ), 2 runs (77 atoms): 57 to 71 s each on 4 vCPUs (AMD EPYC, Intel Xeon).", "search for the lowest product with the learned potential PET-MAD and D3(BJ) (77 atoms): 56 s on 16 vCPUs (AMD EPYC).", "first guesses at the step's saddles with the learned potential PET-MAD and D3(BJ) (77 atoms): 222 s on 16 vCPUs (AMD EPYC).", "relaxations with a learned potential, and not DFT (71 atoms): 4 s on one shared H100.", "checks of the proposed structures with the learned potential PET-MAD and D3(BJ) (77 atoms): 43 s on 8 vCPUs (AMD EPYC).", "single points of a molecule or a capped cluster in HSE06-D3(BJ), ωB97M-V, r²SCAN+rVV10, in a triple-zeta basis, in PySCF, 10 runs (1 to 19 atoms): 7 to 317 s each on 8 vCPUs (AMD EPYC, Intel Xeon).", "CCSD(T) of a molecule or a capped cluster in a triple-zeta basis, with MP2 in a quadruple-zeta one, in PySCF, 3 runs (1 to 17 atoms): 4 to 214 s each on 8 vCPUs (AMD EPYC, Intel Xeon).", "CCSD(T) of a molecule or a capped cluster in a triple-zeta basis, with MP2 in a quadruple-zeta one, in PySCF, 7 runs (13 to 19 atoms): 143 to 2,206 s each on 16 vCPUs (AMD EPYC, Intel Xeon).", "search for open lines to the bond with the learned potential PET-MAD and D3(BJ) (77 atoms): 479 s on 16 vCPUs (AMD EPYC)."]}